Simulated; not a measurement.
{"compound": "AsCl3", "formula": "AsCl3", "g_per_mol": 181.3, "smiles": "Cl[As](Cl)Cl", "crystal": "The start is a measured structure (at 221 K, Jean Galy et al., 2002, doi:10.1021/ic0102788; COD 4317526). As it's used here, it's in P2_12_12_1 and is made of molecules, with 4 AsCl3 in a primitive cell.", "method": "Plane-wave PAW DFT in VASP 6.6.1, at 520 eV, without spin–orbit coupling. rev-vdW-DF2 relaxed the crystal, with its cell and in its starting symmetry unless a mode at Γ proved clearly unstable, and the free molecule. r²SCAN-D4, r²SCAN+rVV10 and, in all but the dearest crystals, PBE0-D4 are single points on those structures. The compound is taken to stay this crystal and to evaporate whole: melting, other crystal forms, the loss of a ligand and decomposition weren't calculated, so a value doesn't show that it can be sublimed. Each molecule is in a cube that keeps it over 9 Å from its images, with a dipole correction. The crystal's k-mesh is 4×2×2 for its energies, in a primitive cell of 4.1×9.5×11.4 Å. PBE0's exact exchange is cut off at 7 Å in both phases. No larger or smaller molecule was tried in the vapour. Every method shares rev-vdW-DF2's harmonic vibrations. The crystal has no thermal expansion or disorder, which overstates the entropy of sublimation and the pressure. The gas is ideal, with one conformer and any mirror image. Above its melting point the real pressure is the liquid's, which is lower. The vibrations come from finite differences, of 0.015 Å in the gas and 0.015 Å in the crystal, in a cell of 64 atoms at one k-point, with Phonopy and no dipole–dipole correction. Imaginary modes count as real, and none as under 8 cm⁻¹.", "known_errors": ["In a check against measurements, rev-vdW-DF2 met our marks for enthalpies and temperatures, but missed our mark for changes between like compounds. They're mostly halides, carbonyls, cyclopentadienyls and β-diketonates, with no amide or alkoxide. Some vibrations, single points and gases' shapes were redone after its first scores.", "On 69 measured crystals the enthalpy's mean error was 13% in rev-vdW-DF2, 13% in r²SCAN-D4, 19% in r²SCAN+rVV10 and 11% in PBE0-D4, with biases of +8%, +3%, +17% and +3%. Part of that is the measurements', as two of one compound differ by 13% on average, in the 39 that have several. In rev-vdW-DF2 the change between 92 like pairs was off by 14 kJ/mol (81% of its mean size), with the right sign in 40 of the 53 changes of 10 kJ/mol or more.", "On 29, the kelvins at which a measured pressure is reached were off by 8%, 12%, 8% and 12%, in that order of methods, and the pressures by a mean 1.0, 1.6, 1.0 and 1.7 powers of ten. For the 16 metal-organics, hypothetical packings included, log10 of the calculated pressure over the measured one averaged +1.2, +1.9, +0.1 and +2.4, and 9 M(acac)3's entropies of sublimation were 12 to 20% too high, which r²SCAN+rVV10's high enthalpies offset.", "Hypothetical packings were off by 24% in 25 enthalpies and 15% in 6 temperatures, in rev-vdW-DF2. The worst temperature, ZrBr4's, was off by -44%.", "A second DFT program, our DFT code, repeated 44 early crystals' static energies on the same structures. It differed by a mean 1.5% in r²SCAN+rVV10, but was always lower in rev-vdW-DF2: by 4 to 7% for compounds with carbon, and by up to 18% for halides.", "In small crystals, 680 eV (six tested) or finer grids (five) moved the static energies by 0.6% at most. Another 3 Å on the least vacuum and the mesh's least repeat (eleven) moved them by up to 0.3%, or 2% in SbI3. A larger cell for the vibrations moved six crystals' entropies by up to 1.6%, and their lowest optical modes by up to 7%, but in 39 whose first cell had forces of over 0.04 eV/Å it moved the entropy by up to 6%, and in 17 of those a low mode by 10 to 58%. ", "For a random 30 early molecules of over 35 atoms, a longer search of the gas's shapes, from another seed, gained at most 0.6 kJ/mol (0.3% of the static energy). "], "spin": {"net_unpaired_electrons": "0", "about": "No other spin of the crystal's own molecule was calculated."}, "sublimation": [{"change": "AsCl3, crystal → AsCl3, gas", "static_energy_kJ_per_mol": {"rev-vdW-DF2": 61.5, "r²SCAN-D4": 52.7, "r²SCAN+rVV10": 59.6, "PBE0-D4": 59.7, "range": "8.8 kJ/mol, 15% of their mean size"}, "enthalpy_at_298_K_kJ_per_mol": {"rev-vdW-DF2": 56.6, "r²SCAN-D4": 47.8, "r²SCAN+rVV10": 54.7, "PBE0-D4": 54.8, "range": "8.8 kJ/mol, 16% of their mean size"}, "entropy_at_298_K_and_1_bar_J_per_mol_K": 164, "zero_point_change_kJ_per_mol": -1.8}], "vapour_pressure_over_the_crystal": {"°C": [-75, -25, 25], "log10_Pa": {"rev-vdW-DF2": [-1.4, 1.7, 3.7], "r²SCAN-D4": [0.9, 3.5, 5.2], "r²SCAN+rVV10": [-0.9, 2.0, 4.0], "PBE0-D4": [-1.0, 2.0, 4.0], "range": [2.3, 1.8, 1.5]}, "K_at_which_it_is_133_Pa_(1_Torr)": {"rev-vdW-DF2": 258, "r²SCAN-D4": 219, "r²SCAN+rVV10": 250, "PBE0-D4": 250, "range": "39 K, 16% of their mean size"}}, "parts_of_the_first_static_energy_kJ_per_mol": {"parting_the_rigid_molecules_in_rev-vdW-DF2": 64.2, "their_relaxing_in_the_gas_in_rev-vdW-DF2": -2.7, "the_D4_term_of_r²SCAN-D4": 28.7, "the_D4_term_of_PBE0-D4": 62.7}, "in_rev-vdW-DF2": {"mean_bonds_Å": {"measured": {"As–Cl": 2.161}, "relaxed_crystal": {"As–Cl": 2.226}, "gas": {"As–Cl": 2.201}}, "crystal": {"density_g_per_cm3": 2.723, "short_contacts_between_molecules_Å": {"As···Cl": 3.51, "Cl···Cl": 3.54, "As···As": 4.08}, "lowest_optical_modes_at_Γ_cm-1": "28 33 43 44 45 47 48 53 54 57 60 62", "space_group": "P2_12_12_1", "hall_symbol": "P 2ac 2ab", "cell_Å_and_degrees": [4.079, 9.484, 11.432, 90.0, 90.0, 90.0], "fractional_sites": "As 0.0048 0.3025 0.2875; Cl 0.7257 0.2979 0.1205; Cl 0.7316 0.1341 0.3827; Cl 0.7452 0.4848 0.3674"}, "gas": {"AsCl3": {"search": "The learned potential OrbMol-v2 relaxed 8 shaken starts, with any groups turned, and no other isomer tried. DFT relaxed the shape that it has in the crystal's start, and the potential's lowest. They ended within 0.3 kJ/mol.", "dipole_D": 1.64, "symmetry_within_0.3_Å": {"symmetry_number": 3}, "lowest_modes_cm-1": "136 136 174 365 365 395", "structure_Å": "As -0.198 -0.429 0.383; Cl 1.975 -0.144 0.178; Cl -0.749 -0.602 -1.741; Cl -0.809 1.652 0.755"}}}, "run_times": ["r²SCAN single point on a molecule, to choose its spin, in VASP (4 atoms): 47 s on 16 vCPUs (AMD EPYC).", "rev-vdW-DF2 relaxation of a crystal and its cell in VASP (16 atoms): 60 s on 16 vCPUs (Intel Xeon).", "rev-vdW-DF2 force constants of a crystal by finite differences in VASP (64 atoms): 1,360 s on 16 vCPUs (AMD EPYC).", "phonons and free energies from the force constants, in Phonopy (16 atoms): 2 s on 4 vCPUs (AMD EPYC).", "single points on a crystal, up to r²SCAN+rVV10, in VASP (16 atoms): 71 s on 16 vCPUs (AMD EPYC).", "single points on a crystal, up to PBE0, in VASP (16 atoms): 265 s on 16 vCPUs (AMD EPYC).", "rev-vdW-DF2 single point on a molecule in its crystal's shape, in VASP (4 atoms): 62 s on 16 vCPUs (AMD EPYC).", "a search of a molecule's shapes, with the learned potential OrbMol-v2 (4 atoms): 11 s on 8 vCPUs (AMD EPYC).", "rev-vdW-DF2 relaxation of a molecule in VASP, 2 runs (4 atoms): 283 to 284 s each on 16 vCPUs (AMD EPYC).", "rev-vdW-DF2 force constants of a molecule by finite differences in VASP (4 atoms): 273 s on 16 vCPUs (AMD EPYC).", "single points on a molecule, up to r²SCAN+rVV10, in VASP (4 atoms): 183 s on 16 vCPUs (AMD EPYC).", "single points on a molecule, up to PBE0, in VASP (4 atoms): 61 s on 16 vCPUs (AMD EPYC)."]}